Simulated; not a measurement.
{"formula": "TlCeO(PO4)", "space_group": "C2/c", "property": "refractive index and optical absorption", "method": {"name": "r²SCAN by independent particles, moved to HSE06's gap, without excitons, local fields, phonons or spin–orbit coupling", "program": "dft", "known_error": "In our tests on 54 crystals with direct gaps over 1.2 eV, it missed the refractive index measured below the gap by 3% on average, while Abbe numbers were about a quarter too high, and absorption near the edge was often only half the measured."}, "notes": ["The onsets share the error of HSE06's gap. In our three tests on gaps that end in an empty f level, HSE06 without spin–orbit coupling lay 0 to 1.1 eV above the measured optical gap.", "The remaining notes are on the crystal's structure and ground state.", "The gap in r²SCAN is typically 20 to 30% too narrow, by our tests.", "With spin–orbit coupling a gap in r²SCAN is usually too narrow, so it needn't be nearer the real one than the gap without."], "caution": "Some of these results are doubtful; see the notes after them.", "values": {"refractive_index_at_long_wavelengths": 1.98, "electronic_permittivity": 3.93, "refractive_index_at_589_nm": 2.06, "refractive_index_at_589_nm_by_polarisation": {"nearly perpendicular to the bc plane": 1.99, "along b": 2.05, "at 7° from c": 2.13}, "birefringence_at_long_wavelengths": 0.14, "birefringence_at_589_nm": 0.142, "abbe_number": 15, "onset_of_direct_absorption_at_1_per_μm_eV": 3.16, "onset_above_band_gap_eV": 0.16, "onset_of_direct_absorption_at_10_per_μm_eV": 3.36, "direct_absorption_at_589_nm_per_μm": 0, "efficiency_of_an_ideal_solar_cell_0.5_μm_thick_by_direct_absorption_percent": 3.0}, "structure": {"cell": {"a": 7.315, "b": 9.84, "c": 7.941, "beta": 115.78}, "sites": [["Tl", "4e", 0, 0.3341, 0.25], ["Ce", "4a", 0, 0, 0], ["P", "4e", 0, 0.6893, 0.25], ["O", "4e", 0, 0.0686, 0.25], ["O", "8f", 0.0763, 0.2189, 0.6344], ["O", "8f", 0.1746, 0.4024, 0.8824]], "relaxed_in": "r²SCAN", "starting_structure": "a calculated one from the Alexandria database"}, "ground_state": {"method": "r²SCAN", "program": "dft", "energy_above_hull_meV_per_atom": 52, "magnetic_order": "none"}, "notes_on_the_results": {"notes": ["Every transition is moved up by 1.29 eV, which makes the least direct gap 3.00 eV, as in HSE06. That is also its band gap.", "The transition across r²SCAN's least direct gap, at Γ, is forbidden or nearly so: its Kane energy 2|p|²/m is under 0.01 eV. The first transition at that point whose mean Kane energy is 1 eV or more lies 2.67 eV higher.", "Some polarisation reaches 1 per μm at 3.13 eV, and at 3.27 eV all of them do, a spread of 0.14 eV. The first polarisation lies nearly perpendicular to the bc plane and the last at 9° from c, 89° apart.", "Up to 10 eV, the mean ε₂, smoothed by 0.1 eV, has peaks of 2.6 at 4.3 eV, 2.7 at 5.6 eV, 3.4 at 6.7 eV and 4.7 at 9.0 eV.", "Sunlight (AM1.5G) offers 1.8 mA/cm² above the band gap of 3.00 eV, of which a film 500 nm thick on a mirror, with no reflection at its front, absorbs 1.2. With only the radiative loss of a perfect absorber with that gap, a film's efficiency would be 3.0%.", "Local fields, which are strong in a molecule or a molecular ion, would lower the index most along its bonds, and can halve the birefringence. If p, d or f levels of Tl form a band edge, spin–orbit coupling mixes them, which can brighten a weak or forbidden transition, though not one that parity forbids, and can shrink the spread between polarisations. r²SCAN misplaces the f levels of Ce, so the transitions from or to them are unreliable.", "Spin–orbit coupling, which is left out, narrows the least direct gap by 0.10 eV, and may move the onsets by as much."]}, "run_times": {"this_property": ["HSE06 single point with band energies (16 atoms, 45 k-points, bands at 6 k-points): 2.3 min on 16 vCPUs (Intel Xeon).", "r²SCAN single point with independent-particle optics (16 atoms, 84 k-points, 137 bands, k·p interpolation between the k-points): 2.8 min on 4 vCPUs (Intel Xeon).", "r²SCAN single point with independent-particle optics (16 atoms, 84 k-points, 1 k-point for the optics, 49 empty bands): 74 s on 4 vCPUs (Intel Xeon).", "Together these used 54 vCPU-minutes."]}}